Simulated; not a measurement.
{"formula": "Ba2MoO4", "space_group": "Immm", "property": "magnetic ordering temperature, exchange couplings and magnons", "method": {"name": "r²SCAN linear response, with a classical Monte Carlo", "program": "The DFT code and UppASD 6.0.2"}, "notes": ["These values belong to the calculated collinear order, which may well not be the real one, and another order would have others.", "The spins are turned slightly, with all the electrons free to relax, and the energy is mapped on E = −Σ J e·e over pairs of unit vectors, so a positive J favours parallel spins.", "The response leaves out the U with which the crystal was relaxed.", "The Curie–Weiss temperature is much rougher than an ordering temperature, and can have the wrong sign where couplings compete.", "A coupling's neighbours are the number of such pairs that an atom of its first site has, on average.", "The remaining notes are on the crystal's structure and ground state.", "r²SCAN+U can choose the wrong magnetic order, or give one to a crystal that really has none.", "With a U, an order of the d orbitals can distort a crystal far more than it really does."], "caution": "Some of these results are doubtful; see the notes after them.", "structure": {"cell": {"a": 3.971, "b": 4.116, "c": 13.548}, "sites": [["Ba", "4i", 0, 0, 0.3523], ["Mo", "2a", 0, 0, 0], ["O", "2b", 0, 0.5, 0.5], ["O", "2d", 0.5, 0, 0.5], ["O", "4i", 0, 0, 0.155]], "relaxed_in": "r²SCAN+U (U = 2.7 eV on Mo)", "starting_structure": "a calculated one, made by putting other elements into a structure from the Materials Project or the Crystallography Open Database and relaxing it with the learned potential PET-OMat"}, "values": {"neel_temperature_K": 261, "mean_field_temperature_K": 677, "curie_weiss_temperature_K": 27, "model_keeps_the_order": true, "magnon_bandwidth_meV": 281, "fastest_magnon_speed_km_per_s": 61, "mean_spins_with_what_they_induce_μB": {"Mo": 1.74}, "chief_couplings": [{"pair": "Mo–Mo", "distance_Å": 3.97, "neighbours": 2, "spins": "parallel", "J_meV": 39.3}, {"pair": "Mo–Mo", "distance_Å": 4.12, "neighbours": 2, "spins": "opposed", "J_meV": -43.9}, {"pair": "Mo–Mo", "distance_Å": 5.72, "neighbours": 4, "spins": "opposed", "J_meV": -3.4}, {"pair": "Mo–Mo", "distance_Å": 7.35, "neighbours": 8, "spins": "half opposed", "J_meV": -0.27}, {"pair": "Mo–Mo", "distance_Å": 7.94, "neighbours": 2, "spins": "parallel", "J_meV": 5.9}, {"pair": "Mo–Mo", "distance_Å": 8.94, "neighbours": 4, "spins": "opposed", "J_meV": 4.6}, {"pair": "Mo–Mo", "distance_Å": 15.88, "neighbours": 2, "spins": "parallel", "J_meV": 4.1}]}, "ground_state": {"method": "r²SCAN+U", "program": "dft", "energy_above_hull_meV_per_atom": null, "magnetic_order": "antiferromagnetic", "kind_of_order_is_decided_in_this_method": false}, "notes_on_the_results": {"notes": ["An oxide or a halide without a gap is often a false metal, whose couplings can be far from the real crystal's.", "In this calculation it is a metal.", "All of one atom's couplings add up to: Mo +175 meV. In such a sum each counts as positive where it favours this order. The model fades them out between 12 and 24 Å, and each sum is of the faded ones, though the chief couplings are given whole. In the model, parallel spins lie 84 meV per spin above this order, with the structure held.", "This order isn't quite stable in the model, but cooling it in UppASD finds nothing that is lower by a thousandth of its energy.", "In one direction its order has next to no stiffness, since its layers or chains are hardly coupled or since couplings cancel, and a lone layer or chain of such spins never quite orders. So the Monte Carlo's figure is only an estimate: the temperature at which the order spreads across the finite sample that was simulated, or across one of its layers. Whether and where the real crystal orders would depend on its anisotropy and on quantum fluctuations, which are left out.", "The magnons are from linear spin-wave theory without anisotropy. The long waves' speed in the slowest direction couldn't be settled. The higher magnons would be broadened by the electrons' spin flips.", "The response is on a k-mesh of 450 points, with a smearing of 0.1 eV.", "A metal's distant couplings converge slowly. In our test on 142 metals of up to 16 atoms, by the force theorem, a k-mesh 1.5 times as fine, with the couplings faded out by 36 Å, changed the mean-field temperature by a median 1%. It changed those stiffnesses and magnon speeds that we would give as values by a median 3%, and one in ten by over 14%, and it reversed the order's stability against small turns in 9 of the metals.", "The remaining notes are on the crystal's structure and ground state.", "The crystal's relaxation began in space group I4/mmm with 7 atoms in the primitive cell, and didn't keep that symmetry.", "The magnetic order is undecided, since the states that were compared may fill their orbitals differently.", "Against the structure on which the magnetic orders were first compared, the lowest one's relaxation strains the crystal by up to 1.9%.", "The crystal comes out as a metal with its U, which suits insulators: a U favours moments, and an order of charges or orbitals that would open a gap can be missed."]}, "run_times": {"this_property": ["r²SCAN single point (14 atoms, 80 k-points, spin-polarised, light settings): 30 s on 4 vCPUs (AMD EPYC).", "r²SCAN single point with exchange couplings (14 atoms, 450 k-points, spin-polarised): 2.0 min on 16 vCPUs (Intel Xeon).", "UppASD, classical Heisenberg Monte Carlo temperature scan with the model's ground state and spin waves (2 spins and 520 couplings per cell, supercells of some thousands of spins): 5.8 min on 2 vCPUs (AMD EPYC).", "Together these used 46 vCPU-minutes."]}}